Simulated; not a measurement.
{"material": "bilayer Re₃Se₄Cl", "family": "bilayers of layered halides, oxides and other crystals", "design": {"layer": "Re3Se4Cl"}, "joint": "bilayer Re₃Se₄Cl", "method": "Two layers in vacuum, at 0 K, with their atoms and lattice relaxed in r²SCAN+rVV10 (PAW, 500 eV, and 700 eV for the lattice). They are also pressed up to 1.2 Å closer and relaxed again, and the lower minimum is kept. Stiffnesses are those between the layers' centres of mass, with each plane of atoms free to move as a whole, and that for shear is the mean of two directions. The parted layers keep the joint's lattice. Where a crystal has two unlike gaps that alternate, only one is calculated. Band gaps are found on a k-mesh, where any spin–orbit shift is r²SCAN's, and any shift to HSE06 is interpolated from a mesh that may be coarser. Energies and forces have no spin–orbit coupling or dipole correction. No other stacking, magnetic order or charge-density wave is sought.", "check_against_measurements": {"summary": "The gap was compared with those of 43 bulk crystals (Crystallography Open Database), 36 of them with halogens outermost. On the 40 that gave a value it was 0.02 Å too wide on average, and 0.11 Å off in a change between two of them, against 1.0 Å for predicting none. Only three had gaps under 2 Å, which came out about 0.16 Å too narrow, and without them the error is 0.09 Å against 0.46. All but one had at most 8 atoms in a layer's cell, as only half of the list does. The comparison leaves out hydroxides, which are unchecked, and five layers with pnictogens outermost that had been compared earlier, one of which was 1.1 Å wider than its bulk crystal. The stiffnesses were compared with 13 crystals' each, nearly all from a bulk crystal's elastic constants or vibrations, which needn't be a bilayer's. A change in the shear stiffness was off by a factor of 2.3, against 2.7 for predicting none, and one in the normal stiffness by a factor of 2.6, which is no better than predicting none. Without that same pnictogen the factors are 1.5 and 1.9. The work of separation is unchecked.", "properties": {"gap between the layers": {"bar": "met", "least_change_taken_as_resolved": "0.35 Å"}}, "failed": {"normal stiffness": "an error in a change of 0.96 in the logarithm, against a bar of 0.25 and 0.88 for predicting no change"}}, "start": "The layers began as they lie in a library's structure of the crystal, in space group 2, which a learned potential had relaxed. Their gap began at 0.43 Å. Once relaxed, they were pressed 1.2 Å closer and relaxed again, which led to the same energy, within 0.002 J/m².", "spins": "The calculation has no spin polarisation, since parallel spins didn't lower the energy of one layer, as it began, by over 5 meV a cell.", "k_mesh": [11, 8], "values": {"normal_stiffness_GPa_per_nm": 50.0, "breathing_mode_per_cm": 20.6, "breathing_mode_share_of_rigid_motion": 0.92, "shear_stiffness_GPa_per_nm": 19.8, "shear_modes_per_cm": [10.0, 14.1], "gap_between_outermost_nuclei_angstrom": 0.201, "nearest_atoms": "Cl–Se", "nearest_distance_angstrom": 3.23, "work_of_separation_J_per_m2": 0.35, "rigid_pull_angstrom_and_J_per_m2": [[-0.3605, 0.0559], [-0.1805, 0.0118], [-0.0005, 0.0], [0.1795, 0.0082], [0.3595, 0.0279], [0.5395, 0.0533], [0.7195, 0.0808], [0.8995, 0.1081], [1.0795, 0.134]], "one_layer_as_it_lies_in_the_joint": {"method": "HSE06 plus r²SCAN's spin–orbit shift", "band_gap_eV": 1.85}, "bilayer": {"method": "HSE06 plus r²SCAN's spin–orbit shift", "band_gap_eV": 1.76}}, "structure_before_relaxing": {"lattice_angstrom": [[6.7245, 0.0, 0.0], [-6.276, 6.7526, 0.0], [0.0, 0.0, 32.4]], "symbols": ["Re", "Re", "Se", "Re", "Se", "Re", "Re", "Se", "Se", "Re", "Se", "Se", "Se", "Se", "Cl", "Cl", "Re", "Re", "Se", "Re", "Se", "Re", "Re", "Se", "Se", "Re", "Se", "Se", "Se", "Se", "Cl", "Cl"], "positions_angstrom": [[5.959, 0.72, 12.275], [3.731, 2.102, 12.526], [0.47, 4.978, 12.843], [-1.741, 4.248, 11.662], [-2.527, 6.742, 11.094], [-1.697, 2.023, 10.181], [-0.809, 2.944, 13.757], [1.316, 1.524, 13.511], [4.716, 0.831, 14.486], [0.487, 2.866, 11.411], [0.475, 0.722, 10.064], [2.903, 3.444, 10.426], [-2.98, 4.246, 13.874], [-0.497, 4.137, 9.452], [4.492, 1.442, 7.953], [-0.273, 3.526, 15.984], [-3.271, 5.688, 20.737], [0.777, 0.317, 20.989], [-2.484, 3.194, 21.306], [2.03, 2.463, 20.125], [1.243, 4.958, 19.557], [2.074, 0.239, 18.643], [2.962, 1.16, 22.219], [-1.19, 6.492, 21.974], [-4.514, 5.799, 22.948], [4.258, 1.081, 19.874], [-2.031, 5.69, 18.526], [-0.051, 1.66, 18.889], [0.79, 2.461, 22.336], [3.273, 2.352, 17.914], [-4.738, 6.41, 16.416], [3.497, 1.742, 24.447]], "layer": [0, 0, 0, 0, 0, 0, 0, 0, 0, 0, 0, 0, 0, 0, 0, 0, 1, 1, 1, 1, 1, 1, 1, 1, 1, 1, 1, 1, 1, 1, 1, 1]}, "structure": {"lattice_angstrom": [[6.6084, 0.0018, 0.0], [-6.1658, 6.628, 0.0], [0.0, 0.0, 30.24]], "symbols": ["Re", "Re", "Se", "Re", "Se", "Re", "Re", "Se", "Se", "Re", "Se", "Se", "Se", "Se", "Cl", "Cl", "Re", "Re", "Se", "Re", "Se", "Re", "Re", "Se", "Se", "Re", "Se", "Se", "Se", "Se", "Cl", "Cl"], "positions_angstrom": [[5.922, 0.716, 11.353], [3.722, 2.091, 11.617], [0.57, 4.915, 11.925], [-1.654, 4.211, 10.758], [-2.466, 6.639, 10.198], [-1.624, 2.003, 9.291], [-0.72, 2.919, 12.814], [1.366, 1.502, 12.59], [4.704, 0.831, 13.564], [0.544, 2.84, 10.492], [0.525, 0.718, 9.146], [2.902, 3.448, 9.496], [-2.866, 4.206, 12.971], [-0.445, 4.093, 8.544], [4.405, 1.411, 7.106], [-0.151, 3.498, 15.02], [-3.268, 5.543, 19.483], [0.7, 0.286, 19.749], [-2.455, 3.115, 20.043], [1.93, 2.411, 18.887], [1.117, 4.841, 18.315], [1.964, 0.207, 17.426], [2.868, 1.123, 20.949], [-1.216, 6.308, 20.744], [-4.477, 5.661, 21.696], [4.13, 1.037, 18.624], [-2.056, 5.548, 17.269], [-0.122, 1.624, 17.651], [0.719, 2.408, 21.095], [3.149, 2.296, 16.676], [-4.771, 6.256, 15.221], [3.447, 1.716, 23.135]], "layer": [0, 0, 0, 0, 0, 0, 0, 0, 0, 0, 0, 0, 0, 0, 0, 0, 1, 1, 1, 1, 1, 1, 1, 1, 1, 1, 1, 1, 1, 1, 1, 1]}, "run_times": ["r²SCAN+rVV10 single points, 2 runs (16 atoms): 44 to 134 s each on 16 vCPUs (AMD EPYC).", "r²SCAN+rVV10 relaxation of the lattice in the DFT code, 2 runs (32 atoms): 1,108 to 1,628 s each on 16 vCPUs (AMD EPYC).", "r²SCAN+rVV10 relaxation, 3 runs (16 to 32 atoms): 71 to 494 s each on 16 vCPUs (AMD EPYC).", "r²SCAN+rVV10 single points, 33 runs (32 atoms): 141 to 2,288 s each on 16 vCPUs (AMD EPYC, Intel Xeon).", "r²SCAN+rVV10 band edges, 4 runs (16 to 32 atoms): 30 to 190 s each on 16 vCPUs (AMD EPYC, Intel Xeon).", "r²SCAN spin–orbit band edges, 2 runs (16 to 32 atoms): 568 to 1,514 s each on 60 vCPUs (Intel Xeon).", "HSE06 band edges, 2 runs (16 to 32 atoms): 437 to 14,706 s each on 16 vCPUs (AMD EPYC)."]}